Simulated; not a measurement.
{"title": "Dissociative adsorption, on bare AlN(10-10): ZnEt₂ dissociates at its bond to Et", "sort": "dissociative adsorption", "process": "Steps of this sort occur in chemical vapour and atomic layer deposition. These molecules and this surface are one of many combinations that were calculated for comparison, and need not be a working process.", "equation": "ZnEt₂ → ZnEt* + Et*", "notation": "A star marks what is bound to the surface. Et is ethyl.", "surface": "bare AlN(10-10)", "molecules": ["ZnEt₂, diethylzinc (DEZ)"], "series": [{"series": "on several surfaces: ZnEt₂ dissociates at its bond to Et", "what_changes": "the surface", "here": "bare AlN(10-10)"}], "method": {"slab": "The slab was cut from the bulk crystal, with 4 bilayers and a bare, relaxed back. The lowest 2 are held. The cell has r²SCAN+rVV10's own lattice constants. For this record DFT relaxed all but the 48 held atoms of the slab's 96 (Al₄₈N₄₈), in a periodic cell of 10.56 by 9.95 Å at 118° (0.93 nm²) that is 27.5 Å high.", "dft": "Plane-wave PAW DFT in our DFT code, with a cutoff of 510 eV (around which the plane waves fade out), the Γ point alone, Gaussian smearing of 0.01 eV and a dipole correction. Each gas is one molecule in a box, at the same cutoff. Structures were converged on r²SCAN+rVV10's own forces, to 0.03 eV/Å unless a doubt says otherwise, by our optimiser, in which a learned potential only chooses the next point. Each energy is then a single point with a search for lower electronic states, magnetic ones included. The values in HSE06-D3(BJ), rev-vdW-DF2, RPBE and ωB97M-V are such single points on r²SCAN+rVV10's structures, and not those methods' own minima or saddles. RPBE has no dispersion term, so can put a state that dispersion binds, as it does a large adsorbed molecule, far too high. The values on a finer k-mesh are single points on the same structures. VASP 6.6.1 repeated r²SCAN+rVV10's single points, with its own PAW datasets and a cutoff of 600 eV.", "search": "Paths were searched with the potential PET-MAD (PET-MAD-S 1.6, learned from r²SCAN without spin), with D3(BJ) added. From 6 choices of reacting atoms it relaxed 220 poses with the bonds half made, tried to climb from 39 of them to saddles, and drove the bonds from 20 other starts, and found 19 paths, repeats included. The choices were of these sorts: with the molecule's Zn brought to an N atom bonded to three Al, and its C to an Al atom bonded to three N, across the bond between those; with the molecule's Zn brought to an N atom bonded to three Al, and its C to an Al atom bonded to three N; with the molecule's Zn brought to an N atom bonded to four Al, and its C to an Al atom bonded to three N, across the bond between those. A second learned potential made 125 further searches for saddles and relaxed 200 poses of the adsorbed gas. One of the lowest paths was then tried in DFT. A lower path, or another reaction altogether, may exist. Any barrier between the gas and the path's start wasn't searched for in DFT."}, "known_errors": ["This sort of step missed our check against measurements. Against 2 measured activation energies of water's and methanol's sticking on Si(001), with zero-point terms added, r²SCAN+rVV10 was off by 0.45 eV on average (123% of their mean size), and too low in each. On the same structures the error was 0.27 eV (74%) in HSE06-D3(BJ), 0.33 eV (92%) in rev-vdW-DF2, 0.15 eV (40%) in RPBE. An apparent activation energy of sticking is only a rough measure of the saddle's energy from the gas. No precursor was checked.", "In 97 random steps of this kind, searched with one potential, a second search with twice the tries found a path more than 0.1 eV lower, or one with no barrier, in 16, where barriers averaged 0.9 eV. Three slower ones hadn't ended, and neither search can find a mechanism that wasn't among its routes.", "On our structures, mostly of non-metals, VASP's single points repeated 133 of r²SCAN+rVV10's barriers to 0.008 eV on average (1% of their mean size), and 159 reaction energies to 0.012 eV (1%). A finer k-mesh moved such values by under 0.01 eV on average (under 1%), and by 0.17 eV at most.", "Energies are electronic ones, extrapolated to no smearing, with no zero-point, thermal or entropy terms and no spin–orbit coupling. They hold for this slab and coverage, and the slab's size wasn't varied for this case."], "doubts": ["Some of these results are doubtful; see the notes after them."], "reacting_bonds": {"site_and_mechanism": "with the molecule's Zn brought to an N atom bonded to three Al, and its C to an Al atom bonded to three N, across the bond between those", "bonds_to_form": ["Zn97–N93", "C106–Al87"], "bonds_to_break": ["Zn97–C106"], "bonds_free_to_break_or_stay": ["N93–Al87"]}, "outcome": "No barrier was found along this path. DFT followed it downhill to the reacted state. It starts 0.45 eV below the reactants apart, with the gas's nearest atom 3.4 Å from one of the surface's.", "values": [{"quantity": "barrier from the path's start to its end", "definition": "No saddle was found, in r²SCAN+rVV10. The other methods didn't test that.", "eV": {"r²SCAN+rVV10": 0.0}}, {"quantity": "reaction energy", "definition": "The energy of the path's end less that of the reactants apart. It's negative where the step releases energy. The product is the minimum in which this path ends, and may not be the lowest.", "eV": {"r²SCAN+rVV10": -2.84, "HSE06-D3(BJ)": -3.05, "rev-vdW-DF2": -2.47, "RPBE": -1.21, "ωB97M-V": -2.89, "r²SCAN+rVV10 on a finer k-mesh": -2.83, "r²SCAN+rVV10 in VASP": -2.88}, "agreement": "The slab's 4 methods with dispersion agree on the sign, and span 0.58 eV, or 20% of r²SCAN+rVV10's value. RPBE, without dispersion, has the same sign as r²SCAN+rVV10."}], "notes": ["A separate search over sites and conformers found no product of this equation alone that lies more than 0.05 eV below this path's."], "states": {"about": "All of these are r²SCAN+rVV10's, unless a key names another method. An atom's number is its place in the cell, and a bonded neighbour is any atom within about 1.3 times the sum of the covalent radii, which at a saddle can be a mere contact. Energies count from the surface before the step, with any arriving gas far away. A slab's gap and edges are those of the whole thin slab at its k-points, surface states and underside included, so they aren't the material's own. Where a molecule has no bound empty level, its LUMO is a state of its box. The dipole is the whole cell's, and is positive where its positive end is on top.", "in_order": [{"state": "the surface before the step", "is": "a minimum", "lengths_Å": {"N93–Al87": 1.76}, "bonded_neighbours_Å": {"Al87": "N93 1.76, N83 1.83, N81 1.83", "N93": "Al87 1.76, Al76 1.83, Al78 1.83"}, "bader_charges_e": {"Al87": 2.43, "N93": -2.42}, "gap_eV": {"r²SCAN+rVV10": 3.15, "HSE06-D3(BJ)": 3.91}, "band_edges_from_the_vacuum_eV": {"r²SCAN+rVV10": {"highest_filled": -5.82, "lowest_empty": -2.67}, "HSE06-D3(BJ)": {"highest_filled": -6.32, "lowest_empty": -2.42}}, "dipole_e_Å": 0.0}, {"state": "the arriving gas", "is": "a molecule of ZnC₄H₁₀", "lengths_Å": {"Zn97–C106": 1.93}, "bonded_neighbours_Å": {"Zn97": "C99 1.93, C106 1.93", "C106": "H111 1.10, H110 1.10, C105 1.53, Zn97 1.93"}, "bader_charges_e": {"Zn97": 0.78, "C106": -0.31}, "homo_lumo_gap_eV": {"r²SCAN+rVV10": 5.15, "HSE06-D3(BJ)": 5.59}}, {"state": "the path's start", "is": "no minimum, but the point from which DFT's free relaxation began, as the potential's search placed it", "energy_eV": -0.45, "lengths_Å": {"Zn97–N93": 3.58, "C106–Al87": 3.71, "Zn97–C106": 1.94, "N93–Al87": 1.77}}, {"state": "the path's end", "is": "a minimum", "energy_eV": -2.84, "lengths_Å": {"Zn97–N93": 1.87, "C106–Al87": 2.01, "Zn97–C106": 2.9, "N93–Al87": 1.91}, "bonded_neighbours_Å": {"Al87": "N81 1.90, N83 1.90, N93 1.91, C106 2.01", "N93": "Al78 1.86, Al76 1.87, Al87 1.91, Zn97 1.87", "Zn97": "N93 1.87, C99 1.93", "C106": "H111 1.10, H110 1.10, C105 1.54, Al87 2.01"}, "bader_charges_e": {"Al87": 2.47, "N93": -2.24, "Zn97": 0.89, "C106": -0.65, "sum over the atoms from the gas": -0.31}, "gap_eV": {"r²SCAN+rVV10": 3.09, "HSE06-D3(BJ)": 3.86}, "dipole_e_Å": 0.23}]}, "structures": {"about": "Positions in Å of the reacting groups and the atoms that hold them, with the vacuum along +z. The slab is periodic in its plane, so two bonded atoms may be printed a cell apart. The minima and saddles are r²SCAN+rVV10's.", "the path's start": "Al76 2.75 1.44 14.11; Al78 5.49 2.90 14.11; N81 4.20 -1.27 14.02; N83 6.93 0.19 14.02; Al87 5.23 0.10 14.69; N93 4.40 1.65 14.89; Zn97 4.60 0.91 18.39; C98 1.97 1.09 19.60; C99 3.02 1.92 18.86; H100 1.11 1.69 19.90; H101 1.59 0.27 18.98; H102 2.37 0.64 20.51; H103 3.33 2.77 19.48; H104 2.60 2.35 17.95; C105 6.74 -0.55 19.66; C106 6.19 -0.20 18.26; H107 6.00 -1.08 20.27; H108 7.62 -1.20 19.59; H109 7.03 0.34 20.22; H110 6.97 0.30 17.68; H111 5.98 -1.14 17.73", "the path's end": "Al76 2.73 1.43 13.96; Al78 5.50 2.91 14.07; N81 4.20 -1.24 13.99; N83 6.90 0.21 14.04; Al87 5.26 -0.01 14.98; N93 4.36 1.66 14.86; Zn97 3.52 1.79 16.53; C98 0.93 2.63 17.37; C99 2.28 2.16 17.94; H100 0.13 2.68 18.12; H101 0.99 3.64 16.95; H102 0.59 1.90 16.62; H103 2.14 1.23 18.50; H104 2.66 2.90 18.65; C105 4.05 -1.47 17.24; C106 5.22 -0.53 16.91; H107 4.14 -2.42 16.72; H108 3.95 -1.70 18.31; H109 3.07 -1.02 16.98; H110 5.20 0.33 17.61; H111 6.15 -1.05 17.16"}, "notes_on_the_results": {"doubts": ["Off the path, the search met a minimum at -2.42 eV in r²SCAN+rVV10, in which bonds have already changed (Al90–C99, N92–Zn97 and N95–Zn97 formed, and Zn97–C99 parted). So there may be an easier way, and no value counts from it."]}, "run_times": ["search for the step's paths with the learned potential PET-MAD and D3(BJ) (111 atoms): 3,760 s on 16 vCPUs (AMD EPYC).", "first guesses at the step's saddles with the learned potential PET-MAD and D3(BJ) (111 atoms): 491 s on 16 vCPUs (AMD EPYC).", "searches for saddles and their ends with a learned potential, and not DFT, 2 runs (111 atoms): 68 to 111 s each on one shared H100.", "relaxations with a learned potential, and not DFT, 2 runs (111 atoms): 38 to 49 s each on one shared H100.", "checks of the proposed structures with the learned potential PET-MAD and D3(BJ), 2 runs (111 atoms): 12 to 98 s each on 8 vCPUs (AMD EPYC).", "r²SCAN+rVV10 relaxation in our DFT code, with the learned potential PET-MAD choosing the steps, 8 runs (96 to 111 atoms): 27 to 66 s each on 16 vCPUs (AMD EPYC, Intel Xeon).", "r²SCAN+rVV10 single point in our DFT code, with a search for lower electronic states, 11 runs (96 to 111 atoms): 33 to 146 s each on 16 vCPUs (AMD EPYC, Intel Xeon).", "r²SCAN+rVV10 relaxation of a molecule in our DFT code, with the learned potential PET-MAD choosing the steps (15 atoms): 26 s on 8 vCPUs (AMD EPYC).", "r²SCAN+rVV10 single point of a molecule in our DFT code, with a search for lower electronic states, 2 runs (15 atoms): 30 to 56 s each on 8 vCPUs (AMD EPYC, AMD EPYC 9755).", "r²SCAN+rVV10 search for saddles and their ends in our DFT code, with the learned potential PET-MAD choosing the steps (111 atoms): 552 s on 16 vCPUs (Intel Xeon).", "search for the lowest product with the learned potential PET-MAD and D3(BJ) (111 atoms): 306 s on 16 vCPUs (Intel Xeon).", "rev-vdW-DF2 single point of a molecule in our DFT code, with a search for lower electronic states (15 atoms): 25 s on 8 vCPUs (Intel Xeon).", "RPBE single point of a molecule in our DFT code, with a search for lower electronic states (15 atoms): 13 s on 8 vCPUs (Intel Xeon).", "HSE06-D3(BJ) single point of a molecule in our DFT code, with a search for lower electronic states (15 atoms): 45 s on 8 vCPUs (Intel Xeon).", "ωB97M-V single point of a molecule in our DFT code, with a search for lower electronic states (15 atoms): 111 s on 8 vCPUs (Intel Xeon).", "rev-vdW-DF2 single point in our DFT code, with a search for lower electronic states (96 atoms): 23 s on 16 vCPUs (AMD EPYC).", "RPBE single point in our DFT code, with a search for lower electronic states (96 atoms): 16 s on 16 vCPUs (AMD EPYC).", "HSE06-D3(BJ) single point in our DFT code, with a search for lower electronic states (96 atoms): 11 s on one H200.", "ωB97M-V single point in our DFT code, with a search for lower electronic states (96 atoms): 16 s on one H200.", "rev-vdW-DF2 single points on 2 structures in our DFT code, with a search for lower electronic states (111 atoms): 87 s on 16 vCPUs (AMD EPYC).", "RPBE single points on 2 structures in our DFT code, with a search for lower electronic states (111 atoms): 98 s on 16 vCPUs (Intel Xeon).", "HSE06-D3(BJ) single points on 2 structures in our DFT code, with a search for lower electronic states (111 atoms): 306 s on 16 vCPUs (Intel Xeon).", "ωB97M-V single points on 2 structures in our DFT code, with a search for lower electronic states (111 atoms): 961 s on 16 vCPUs (AMD EPYC 9755).", "r²SCAN+rVV10 single points on 2 structures in our DFT code, with a search for lower electronic states (111 atoms): 161 s on 16 vCPUs (AMD EPYC).", "r²SCAN+rVV10 force constants by finite differences in our DFT code, 3 runs (96 to 111 atoms): 182 to 829 s each on 16 vCPUs (AMD EPYC, Intel Xeon).", "r²SCAN+rVV10 force constants by finite differences in our DFT code (15 atoms): 763 s on 8 vCPUs (Intel Xeon)."]}